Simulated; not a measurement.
{"formula": "C9H17NO2", "space_group": "P-1", "property": "effective masses", "method": {"name": "r²SCAN+rVV10 without spin–orbit coupling or phonons, as the bare bands' conductivity masses, averaged over each edge's carriers at 300 K", "program": "The DFT code and BoltzTraP2 26.3.1"}, "notes": ["A carrier's mass is the harmonic mean over directions.", "The distance to the next band is the least at one k-point, among the states within 0.1 eV of the edge.", "A density-of-states mass gives the effective density of states at 300 K, and can lie under the conductivity mass where a band isn't parabolic.", "Values are capped at 50 mₑ. A heavier mass is only rough, and the interpolation's noise can make it far too light.", "Coordinates of k are in the reciprocal axes of the conventional cell.", "The remaining notes are on the crystal's structure and ground state.", "In a crystal of molecules, the gap in r²SCAN+rVV10 was typically 35 to 45% narrower than by G₀W₀ in our tests."], "values": {"electron_mass_mₑ": 12, "electron_masses_by_direction_mₑ": {"at 21° from the normal to the ac plane": 8.0, "at 9° from a": 13, "at 10° from [1−1−1]": 23}, "electron_density_of_states_mass_mₑ": 9.3, "effective_density_of_conduction_states_at_300_K_per_cm3": 7.2e+20, "conduction_bottom_at": "zone-boundary point k = (0.5, 0, 0)", "distance_to_the_next_conduction_band_eV": 0.01, "hole_mass_mₑ": 11, "hole_masses_by_direction_mₑ": {"at 20° from [1−10]": 5.2, "at 19° from b": 11, "normal to the ab plane": "over 50"}, "hole_density_of_states_mass_mₑ": 8.5, "effective_density_of_valence_states_at_300_K_per_cm3": 6.2e+20, "valence_top_at": "zone-boundary point k = (0, 0.5, 0)", "distance_to_the_next_valence_band_eV": 0.07}, "structure": {"cell": {"a": 6.587, "b": 7.08, "c": 10.818, "alpha": 79.96, "beta": 73.98, "gamma": 71.24}, "sites": [["C", "2i", 0.0279, 0.1439, 0.3033], ["C", "2i", 0.0909, 0.7419, 0.5762], ["C", "2i", 0.115, 0.9464, 0.7451], ["C", "2i", 0.1646, 0.5133, 0.6014], ["C", "2i", 0.2778, 0.4577, 0.8183], ["C", "2i", 0.3428, 0.8111, 0.7571], ["C", "2i", 0.3468, 0.4181, 0.6746], ["C", "2i", 0.356, 0.6217, 0.8503], ["C", "2i", 0.3718, 0.2668, 0.8974], ["H", "2i", -0.0198, 0.7788, 0.5109], ["H", "2i", 0.0238, 1.0072, 0.8374], ["H", "2i", 0.0196, 0.4633, 0.6539], ["H", "2i", 0.1006, 0.2419, 0.2263], ["H", "2i", 0.0657, 0.2351, 0.9895], ["H", "2i", 0.098, 0.498, 0.8506], ["H", "2i", 0.1399, 0.0766, 0.6779], ["H", "2i", 0.168, 0.0199, 0.3238], ["H", "2i", 0.2328, 0.7948, 0.522], ["H", "2i", 0.2198, 0.4498, 0.5082], ["H", "2i", 0.296, 0.0462, 0.0302], ["H", "2i", 0.309, 0.716, 0.0232], ["H", "2i", 0.3969, 0.256, 0.6688], ["H", "2i", 0.4265, 0.8988, 0.7885], ["H", "2i", 0.4449, 0.7674, 0.662], ["H", "2i", 0.4946, 0.4649, 0.6264], ["H", "2i", 0.4694, 0.4453, 0.148], ["O", "2i", 0.2302, 0.6632, 0.9788], ["O", "2i", 0.4234, 0.8027, 0.1159], ["N", "2i", 0.2327, 0.1759, 0.9772]], "relaxed_in": "r²SCAN+rVV10", "starting_structure": "a measured one from the Crystallography Open Database"}, "ground_state": {"method": "r²SCAN+rVV10", "program": "dft", "energy_above_hull_meV_per_atom": 89, "magnetic_order": "none"}, "notes_on_the_results": {"notes": ["Holes, whose edge lies at the zone-boundary point k = (0, 0.5, 0): 5.18 mₑ at 20° from [1−10], 11.4 at 19° from b and 270 normal to the ab plane, with a harmonic mean of 10.5. Their density-of-states mass, with all bands and valleys, is 8.49 mₑ. At the edge's own wavevector, the next band lies 0.27 eV lower. Among the states within 0.1 eV of the edge, that vertical distance falls to about 0.07 eV.", "The remaining notes are on the crystal's structure and ground state.", "Its volume ends 8% smaller than in the measured structure from which it began. The calculation leaves out thermal and zero-point expansion."], "on_the_method": {"known_error": "We have no test on crystals of molecules or on bands as narrow as its electrons' and holes', whose masses depend strongly on the functional, and whose real carriers often hop as small polarons."}}, "run_times": {"this_property": ["r²SCAN+rVV10 single point with band energies, 5 runs (58 atoms, 24 k-points): from 10 s (bands at 53 k-points) to 51 s (bands at 320 k-points) on 16 vCPUs (AMD EPYC), summing to 2.4 min.", "BoltzTraP2, band interpolation and Boltzmann transport (58 atoms, 7 bands, 393 irreducible k-points): 6 s on 4 vCPUs (AMD EPYC).", "Together these used 38 vCPU-minutes."]}}